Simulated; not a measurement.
{"formula": "Co5Pt", "space_group": "Cmmm", "property": "electric field gradients and quadrupole couplings", "method": {"name": "r²SCAN", "program": "dft", "known_error": "These runs use the DFT code's usual PAW data, as the ground state did."}, "notes": ["The gradients are for atoms at rest. Vzz is the tensor's principal value of largest size. A coupling is the size of eQVzz/h, for the isotope's tabulated quadrupole moment Q (Stone, IAEA, INDC(NDS)-0833, 2021). A site's number counts its element's sites in the structure's order.", "Spin–orbit coupling is left out, which can move the gradients at and beside Pt. In our tests it moved some heavy elements' by next to nothing, and Bi's in Bi₂Se₃ by over half.", "We haven't compared a gradient at Pt with measurement, so the known error doesn't cover it.", "The gradients are those of the magnetic state, whose order, uneven filling of the orbitals or slight distortion can give a site a gradient or an asymmetry that the structure's symmetry forbids. Where it makes a site's atoms differ, the largest is given. An NQR line leaves out the hyperfine field of that order, which would split it.", "The remaining notes are on the crystal's structure and ground state.", "r²SCAN puts the magnetic metals Cr, Fe and Co too low in energy beside many of their compounds, so one that has been made can seem unstable, most of all where that element is among its competing phases.", "r²SCAN can give a metal moments that are too large, or that the real one lacks, and can choose the wrong order."], "caution": "Some of these results are doubtful; see the notes after them.", "values": {"sites": {"Co1": {"Vzz_1e21_V_per_m2": -0.81, "asymmetry": 0.02, "isotope": "59Co", "quadrupole_coupling_size_MHz": 8.2, "highest_NQR_line_MHz": 1.76}, "Co2": {"Vzz_1e21_V_per_m2": -0.42, "asymmetry": 0.52, "isotope": "59Co", "quadrupole_coupling_size_MHz": 4.26, "highest_NQR_line_MHz": 0.887}, "Co3": {"Vzz_1e21_V_per_m2": 0.13, "asymmetry": 0.16, "isotope": "59Co", "quadrupole_coupling_size_MHz": 1.35, "highest_NQR_line_MHz": 0.288}, "Pt": {"Vzz_1e21_V_per_m2": -1.14, "asymmetry": 0.64, "Vzz_axis": "along b"}}}, "structure": {"cell": {"a": 3.607, "b": 10.829, "c": 3.608}, "sites": [["Co", "2a", 0, 0, 0], ["Co", "4i", 0, 0.3275, 0], ["Co", "4j", 0, 0.172, 0.5], ["Pt", "2c", 0.5, 0, 0.5]], "relaxed_in": "r²SCAN", "starting_structure": "a calculated one from the Alexandria database"}, "ground_state": {"method": "r²SCAN", "program": "dft", "energy_above_hull_meV_per_atom": 37, "magnetic_order": "ferromagnetic"}, "notes_on_the_results": {"notes": ["At Pt, a coarser mesh of k-points changes the gradient by 15%.", "By Löwdin's projections in the DFT code, Pt's d orbitals hold 9.08 electrons, and dxy + dx²−y² − (dxz + dyz)/2 − dz² is −0.02, with z along the axis of Vzz. These counts move charge from anions to cations, so they compare only between sites with like neighbours, and to about 0.03 electron. A positive imbalance makes Vzz more positive, but uneven p orbitals, which aren't counted, often outweigh it.", "The gradient at Pt is what is left of large parts that cancel.", "At Co1, Co2 and Co3, a coarser mesh of k-points may change the gradient by up to a quarter, or by 0.04 × 10²¹ V/m² where it is small."]}, "run_times": {"this_property": ["r²SCAN single point with electric field gradients, 3 runs (6 atoms, 5,616 k-points, spin-polarised): 81 s to 4.2 min each on 16 vCPUs (Intel Xeon), summing to 7.0 min.", "r²SCAN search for the lowest filling of the orbitals with electric field gradients (6 atoms, 5,616 k-points, spin-polarised): 2.2 min on 16 vCPUs (Intel Xeon).", "r²SCAN single point with electric field gradients on a coarser k-mesh as a check, 3 runs (6 atoms, 2,700 k-points, spin-polarised): 90 s to 3.9 min each on 4 vCPUs (Intel Xeon), summing to 7.5 min.", "r²SCAN search for the lowest filling of the orbitals with electric field gradients on a coarser k-mesh as a check (6 atoms, 2,700 k-points, spin-polarised): 2.8 min on 4 vCPUs (Intel Xeon).", "r²SCAN single point (6 atoms, 1,344 k-points, spin-polarised): 88 s on 4 vCPUs (AMD EPYC).", "Together these used 3.2 vCPU-hours."]}}